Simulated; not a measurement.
{"formula": "GdCd", "space_group": "Pm-3m", "property": "magnetic moments under pressure", "method": {"name": "r²SCAN, from cells of slightly less and more volume with the shape and atoms relaxed, at 0 K", "program": "dft", "known_error": "In our tests of r²SCAN on three strongly magnetic metals, the net moment's fall with pressure was within 12% of the measured one in two of them, but three times too small in YFe₂, and in 29 crystals whose d ln m/d ln V was 1 or more, another meta-GGA found no magnetic order in half, and typically differed by a factor of two in the rest."}, "notes": ["The remaining notes are on the crystal's structure and ground state.", "r²SCAN can choose the wrong magnetic order in a metal."], "structure": {"cell": {"a": 3.758}, "sites": [["Gd", "1a", 0, 0, 0], ["Cd", "1b", 0.5, 0.5, 0.5]], "relaxed_in": "r²SCAN", "starting_structure": "a calculated one from the Materials Project"}, "values": {"log_moment_slope_with_log_volume": 0.01, "hydrostatic_bulk_modulus_GPa": 57.0}, "ground_state": {"method": "r²SCAN", "program": "dft", "energy_above_hull_meV_per_atom": 0, "magnetic_order": "ferromagnetic"}, "notes_on_the_results": {"notes": ["With 2% less and more volume (steps of 0.02 in ln V), and the shape and atoms relaxed, in the same magnetic order, the pressure changes by +1.19 and −1.09 GPa, which is a bulk modulus of 57.0 GPa.", "The integral of the spin density's size, which is 3.94 μB per atom, changes by −0.02% when squeezed and by +0.03% when stretched, so d ln m/d ln V is 0.01. The net moment changes by −0.001 and +0.001 μB per formula unit."]}, "run_times": {"this_property": ["r²SCAN relaxation in a fixed cell, 3 runs (2 atoms, 4,000 k-points, spin-polarised, 1 step): 14 to 15 s each on 4 vCPUs (AMD EPYC), summing to 43 s."]}}